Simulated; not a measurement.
{"formula": "ScPd8Ga2", "space_group": "C2/m", "property": "Bader charges", "method": {"name": "r²SCAN, with Bader's analysis of the density", "program": "our DFT code", "known_error": "In our tests on over 100 crystals, our DFT code's and VASP's mean charges of an element differed by 0.01 e in the median, and by about 0.3 e at most, in perchlorates, where our DFT code's match a calculation with all the electrons."}, "notes": ["Sites are numbered by element in the order of the structure's list, and are given only where an element's atoms differ by 0.05 e or more.", "A Bader charge is not an oxidation state: in a salt it's usually smaller, and in an alloy it also counts how the atoms share the space.", "Our own script averages the atoms' charges, and gives any maximum of the density on a bond between two like atoms of a non-metal or metalloid to those atoms.", "Electrons between the atoms, as in an electride, count as an atom's unless the density has a maximum there."], "values": {"mean_charges_e": {"Sc": 1.67, "Pd": -0.38, "Ga": 0.68}, "charges_of_unlike_sites_e": {"Pd1": -0.36, "Pd2": -0.35, "Pd3": -0.44, "Pd4": -0.36}, "mean_basin_volumes_Å3": {"Sc": 10.0, "Pd": 16.7, "Ga": 11.4}}, "structure": {"cell": {"a": 13.644, "b": 4.121, "c": 6.394, "beta": 112}, "sites": [["Sc", "2a", 0, 0, 0], ["Pd", "4i", 0.1057, 0, 0.4696], ["Pd", "4i", 0.1788, 0, 0.9325], ["Pd", "4i", 0.3454, 0, 0.7776], ["Pd", "4i", 0.4601, 0, 0.2711], ["Ga", "4i", 0.2854, 0, 0.3414]], "relaxed_in": "r²SCAN", "starting_structure": "a calculated one from the Alexandria database"}, "ground_state": {"method": "r²SCAN", "program": "our DFT code", "energy_above_hull_meV_per_atom": 63, "magnetic_order": "none"}, "run_times": {"this_property": ["Our DFT code, r²SCAN single point with Bader charges (11 atoms, 560 k-points): 21 s on 16 vCPUs (Intel Xeon)."]}}